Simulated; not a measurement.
{"formula": "C4H14MgN2O10P2", "space_group": "P2_1", "property": "band gap under pressure", "method": {"name": "r²SCAN+rVV10, from cells of slightly less and more volume with the shape and atoms relaxed, at 0 K", "program": "dft", "known_error": "In our tests of r²SCAN on nine mostly stiff crystals without moments, the gap's dE/d ln V was on average 1.0 eV from the measured one and its dE/dP 7 meV per GPa, though a soft crystal's error per GPa can be many times that."}, "notes": ["Its molecules, chains or layers are only weakly bound to one another, so the modulus, and any slope per GPa, is rough.", "The remaining notes are on the crystal's structure and ground state.", "The gap in r²SCAN+rVV10 is typically 20 to 30% too narrow, by our tests."], "caution": "Some of these results are doubtful; see the notes after them.", "structure": {"cell": {"a": 7.194, "b": 9.052, "c": 8.664, "beta": 94.61}, "sites": [["N", "2a", 0.0123, 0, 0.322], ["N", "2a", 0.4764, 0.8274, 0.2727], ["H", "2a", 0.0597, 0.4339, 0.7606], ["H", "2a", 0.0412, 0.102, 0.2745], ["H", "2a", 0.0731, 0.5132, 0.59], ["H", "2a", 0.1115, 0.151, 0.6082], ["H", "2a", 0.1541, 0.8182, 0.424], ["H", "2a", 0.1898, 0.7946, 0.8781], ["H", "2a", 0.219, 0.8448, 0.1445], ["H", "2a", 0.2638, 0.9906, 0.4647], ["H", "2a", 0.3038, 0.061, 0.8844], ["H", "2a", 0.3335, 0.0142, 0.1869], ["H", "2a", 0.3808, 0.6736, 0.611], ["H", "2a", 0.4495, 0.719, 0.3013], ["H", "2a", 0.438, 0.3808, 0.6435], ["H", "2a", 0.4581, 0.3224, 0.8287], ["Mg", "2a", 0.2461, 0.4215, 0.0491], ["C", "2a", 0.1893, 0.9245, 0.3749], ["C", "2a", 0.2129, 0.3278, 0.3639], ["C", "2a", 0.2994, 0.9071, 0.2345], ["C", "2a", 0.3149, 0.4785, 0.3722], ["P", "2a", 0.1225, 0.118, 0.8589], ["P", "2a", 0.361, 0.7259, 0.8582], ["O", "2a", 0.0035, 0.5368, 0.0415], ["O", "2a", 0.0609, 0.0809, 0.6825], ["O", "2a", 0.1359, 0.2843, 0.8772], ["O", "2a", 0.1635, 0.2795, 0.2308], ["O", "2a", 0.1872, 0.2685, 0.4907], ["O", "2a", 0.3398, 0.5625, 0.8845], ["O", "2a", 0.3541, 0.5306, 0.5053], ["O", "2a", 0.3493, 0.5378, 0.2471], ["O", "2a", 0.3951, 0.7591, 0.6828], ["O", "2a", 0.4893, 0.3051, 0.0424]], "relaxed_in": "r²SCAN+rVV10", "starting_structure": "a measured one from the Crystallography Open Database"}, "values": {"gap_slope_with_pressure_meV_per_GPa": -12.0, "gap_slope_with_log_volume_eV": 0.39, "least_direct_gap_slope_with_log_volume_eV": 0.39, "hydrostatic_bulk_modulus_GPa": 32.4}, "ground_state": {"method": "r²SCAN+rVV10", "program": "dft", "energy_above_hull_meV_per_atom": 142, "band_gap_eV": 4.38, "magnetic_order": "none"}, "notes_on_the_results": {"notes": ["With 2% less and more volume (steps of 0.02 in ln V), and the shape and atoms relaxed, the pressure changes by +0.70 and −0.60 GPa, which is a bulk modulus of 32.4 GPa. Each 1% of volume changes a by 0.57%, b by 0.21% and c by 0.23%, and the angles too.", "The r²SCAN+rVV10 gap changes by −8 meV when squeezed and by +7 meV when stretched, so dE/d ln V is 0.39 eV and dE/dP is −12.0 meV per GPa.", "The gap stays direct, so the least direct gap has nearly the same slope.", "A slope of under 1 eV in the volume is within the method's error, so even its sign is unsure."]}, "run_times": {"this_property": ["r²SCAN+rVV10 relaxation in a fixed cell, 9 runs (66 atoms, 72 k-points): from 36 s (1 step) to 2.6 min (10 steps) on 16 vCPUs (AMD EPYC), summing to 16 min.", "r²SCAN+rVV10 single point with band energies, 3 runs (66 atoms, 24 k-points, bands at 45 k-points): 34 to 48 s each on 16 vCPUs (AMD EPYC), summing to 2.0 min.", "Together these used 4.7 vCPU-hours."]}}